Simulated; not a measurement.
{"material": "AlN with Zn on 8.33% of the cation sites and Si on 8.33% of the cation sites, stress-free", "series": ["AlN with 4 X on cation sites and 4 Si on cation sites, in a cell of 48 formula units, stress-free: the element X changes", "AlN with 4 Zn on cation sites and 4 X on cation sites, in a cell of 48 formula units, stress-free: the element X changes", "AlN with n Zn on cation sites and n Si on cation sites, in a cell of 48 formula units, stress-free: the number n changes", "Wurtzites with 4 Zn on cation sites and 4 Si on cation sites, in a cell of 48 formula units, stress-free: the host changes"], "method": "Plane-wave PAW DFT in our DFT code, with static nuclei, in a neutral periodic cell of 48 formula units, Al40Zn4Si4N48. Structures were searched with the learned potential PET-MAD, which also proposed the steps, and relaxed on r²SCAN+rVV10's forces at the k-point (¼, ¼, ¼). Values in r²SCAN, PBEsol and LDA are each relaxed again in that functional, on its own lattice, and HSE06's are single points on the r²SCAN+rVV10 structures. Energies, gaps and charges are taken on four k-points that include Γ, after a search for lower electronic states, which also tries spin in the main method, and in the others if the gap is narrow. A gap is between the last filled and the first empty level there, a defect's included. The smooth cutoff is centred at 570 eV, or 510 eV in HSE06. The cell's size and c/a are free, and it keeps its hexagonal or cubic shape. The cations are in one fixed quasi-random arrangement. Coordinations are Hoppe's effective ones, with their weighted bond lengths. The layered structure is the wurtzite's own cell, relaxed with each column's mean buckling held at zero, so it needn't be a minimum. Rock salt and zinc blende have a quasi-random arrangement of their own. Two cells' levels are lined up by the mean electrostatic potential at their N atoms. There is no vibrational, surface or interface energy.", "known_errors": ["The checks against measurements give mean differences, for r²SCAN+rVV10 unless another method is named. Our marks were set beforehand. A value's is in brackets, and changes between compositions or stresses have to be within 50% of their size, with 80% going the right way.", "The lattice constant a, against AlScN and GaScN films: 0.8% off on 13 values (mark 1%); the changes are 31% off; 9 of 9 go the right way. This met our marks.", "The ratio c/a, against AlScN, AlBN, GaScN and ZnMgO films: 0.9% off on 20 values (mark 1.5%); the changes are 33% off; 12 of 12 go the right way. This met our marks.", "The HSE06 gap, against AlScN, AlBN, AlYN and ZnMgO films: 12% off on 13 values (mark 10%); the changes are 39% off; 7 of 8 go the right way. This missed our marks.", "The dopant's share past which rock salt is lower than wurtzite, against where it first appears in films: 33% off on 4 values (mark 25%). This missed our marks. It's 49% against 35 to 40% in AlScN, 37% against 58% in ZnMgO, and 19% against 30% in AlCrN.", "Other dopants weren't checked, nor the effects of vacancies or strain.", "VASP's r²SCAN+rVV10 differs by 1% on 7 energies (of 339 meV per formula unit on average).", "In undoped crystals, on 33 energies (of 350 meV per formula unit on average), the differences from the RPA are 3% for r²SCAN+rVV10, 5% for r²SCAN, 9% for PBEsol, 6% for LDA and 4% for HSE06.", "A doped cell's stress-free phases are searched twice, the second time harder. So a lower form may remain.", "Another quasi-random arrangement of the dopants changed 36 energies between phases by 5% on average, and 27 meV per formula unit at most."], "energy_over_the_wurtzite_phase_meV_per_formula_unit": {"layered hexagonal (held flat)": {"r²SCAN+rVV10": 257.3, "r²SCAN": 267.4, "PBEsol": 220.7, "LDA": 219.6, "HSE06": 253.8, "methods_agree_on_the_sign": "yes"}, "rock salt": {"r²SCAN+rVV10": 380.6, "r²SCAN": 423.1, "PBEsol": 286.3, "LDA": 275.4, "HSE06": 371.9, "methods_agree_on_the_sign": "yes"}, "zinc blende": {"r²SCAN+rVV10": 10.2, "r²SCAN": 10.8, "PBEsol": 8.3, "LDA": 7.9, "HSE06": 15.4, "methods_agree_on_the_sign": "yes"}}, "lowest_of_these": {"r²SCAN+rVV10": "wurtzite", "r²SCAN": "wurtzite", "PBEsol": "wurtzite", "LDA": "wurtzite", "HSE06": "wurtzite"}, "changes": {"from": "AlN, stress-free", "the layered hexagonal (held flat) phase's energy over the wurtzite phase's, in meV per formula unit": {"r²SCAN+rVV10": 39.9, "r²SCAN": 40.0, "PBEsol": 36.0, "LDA": 38.4, "HSE06": 37.9, "methods_agree_on_the_sign": "yes"}, "the rock salt phase's energy over the wurtzite phase's, in meV per formula unit": {"r²SCAN+rVV10": 79.7, "r²SCAN": 80.9, "PBEsol": 77.6, "LDA": 81.4, "HSE06": 81.5, "methods_agree_on_the_sign": "yes"}, "the zinc blende phase's energy over the wurtzite phase's, in meV per formula unit": {"r²SCAN+rVV10": -37.7, "r²SCAN": -37.5, "PBEsol": -36.2, "LDA": -37.2, "HSE06": -36.9, "methods_agree_on_the_sign": "yes"}, "the wurtzite phase's gap, in eV": {"r²SCAN+rVV10": -1.04, "r²SCAN": -1.04, "PBEsol": -0.91, "LDA": -0.98, "HSE06": -0.94, "methods_agree_on_the_sign": "yes"}, "the wurtzite phase's last filled and first empty levels, in eV": {"HSE06": [0.77, -0.17]}}, "phases": {"wurtzite": {"search": "PET-MAD relaxed 51 starts, of which 51 kept this phase, and r²SCAN+rVV10 refined 2.", "r²SCAN+rVV10": {"a_A": 3.101, "c_A": 4.988, "c_over_a": 1.609, "mean_u": 0.3806, "least_and_most_buckling_of_a_column_A": [0.51, 0.67], "volume_per_cation_site_A3": 20.77, "by_element": {"Al": {"coordination": 3.9, "bond_A": 1.884, "bader_charge_e": 2.5}, "Zn": {"coordination": 4.0, "bond_A": 2.011, "bader_charge_e": 1.1}, "Si": {"coordination": 3.9, "bond_A": 1.779, "bader_charge_e": 3.14}, "N": {"coordination": 3.9, "bond_A": 1.878, "bader_charge_e": -2.44}}}, "r²SCAN": {"a_A": 3.105, "c_A": 4.995}, "PBEsol": {"a_A": 3.109, "c_A": 4.997}, "LDA": {"a_A": 3.084, "c_A": 4.959}, "gap_eV": {"r²SCAN+rVV10": 3.85, "r²SCAN": 3.86, "PBEsol": 3.2, "LDA": 3.44, "HSE06": 4.69}}, "layered hexagonal (held flat)": {"r²SCAN+rVV10": {"a_A": 3.284, "c_A": 4.173, "c_over_a": 1.271, "mean_u": 0.5, "least_and_most_buckling_of_a_column_A": [0.0, 0.0], "volume_per_cation_site_A3": 19.48, "by_element": {"Al": {"coordination": 4.6, "bond_A": 1.94, "bader_charge_e": 2.53}, "Zn": {"coordination": 4.5, "bond_A": 2.042, "bader_charge_e": 1.16}, "Si": {"coordination": 4.6, "bond_A": 1.842, "bader_charge_e": 3.16}, "N": {"coordination": 4.5, "bond_A": 1.935, "bader_charge_e": -2.46}}}, "r²SCAN": {"a_A": 3.287, "c_A": 4.18}, "PBEsol": {"a_A": 3.294, "c_A": 4.182}, "LDA": {"a_A": 3.269, "c_A": 4.142}, "gap_eV": {"r²SCAN+rVV10": 3.64, "r²SCAN": 3.65, "PBEsol": 2.99, "LDA": 3.16, "HSE06": 4.4}, "last_filled_and_first_empty_levels'_shifts_from_the_wurtzite_phase_eV": {"HSE06": [0.55, 0.27]}}, "rock salt": {"search": "PET-MAD relaxed 51 starts, of which 51 kept this phase, and r²SCAN+rVV10 refined 2.", "r²SCAN+rVV10": {"a_A": 4.045, "volume_per_cation_site_A3": 16.55, "by_element": {"Al": {"coordination": 5.9, "bond_A": 2.019, "bader_charge_e": 2.54}, "Si": {"coordination": 5.9, "bond_A": 1.933, "bader_charge_e": 3.15}, "Zn": {"coordination": 6.0, "bond_A": 2.116, "bader_charge_e": 1.22}, "N": {"coordination": 5.9, "bond_A": 2.016, "bader_charge_e": -2.48}}}, "r²SCAN": {"a_A": 4.05}, "PBEsol": {"a_A": 4.055}, "LDA": {"a_A": 4.021}, "gap_eV": {"r²SCAN+rVV10": 4.16, "r²SCAN": 4.16, "PBEsol": 3.32, "LDA": 3.44, "HSE06": 4.88}, "last_filled_and_first_empty_levels'_shifts_from_the_wurtzite_phase_eV": {"HSE06": [0.35, 0.55]}}, "zinc blende": {"search": "PET-MAD relaxed 51 starts, of which 51 kept this phase, and r²SCAN+rVV10 refined 2.", "r²SCAN+rVV10": {"a_A": 4.363, "volume_per_cation_site_A3": 20.77, "by_element": {"Al": {"coordination": 4.0, "bond_A": 1.886, "bader_charge_e": 2.49}, "Si": {"coordination": 3.9, "bond_A": 1.771, "bader_charge_e": 3.14}, "Zn": {"coordination": 4.0, "bond_A": 2.011, "bader_charge_e": 1.08}, "N": {"coordination": 3.9, "bond_A": 1.879, "bader_charge_e": -2.43}}}, "r²SCAN": {"a_A": 4.369}, "PBEsol": {"a_A": 4.373}, "LDA": {"a_A": 4.339}, "gap_eV": {"r²SCAN+rVV10": 2.69, "r²SCAN": 2.73, "PBEsol": 2.11, "LDA": 2.14, "HSE06": 3.4}, "last_filled_and_first_empty_levels'_shifts_from_the_wurtzite_phase_eV": {"HSE06": [0.38, -0.91]}}}, "r²SCAN+rVV10_structure_of_the_wurtzite_phase": {"cell_A": [[9.302, 0.0, 0.0], [0.0, 10.741, 0.0], [0.0, 0.0, 9.976]], "fractional_positions": {"Al": "0.9987 0.9992 0.9986; 0.1676 0.2494 0.9976; 0.0012 0.1669 0.2496; 0.1655 0.4143 0.2503; 0.0020 0.9995 0.5011; 0.1692 0.2482 0.5021; 0.9995 0.1671 0.7501; 0.1682 0.4165 0.7469; 0.0002 0.4990 0.9962; 0.1693 0.7497 0.9973; 0.9986 0.6652 0.2521; 0.1683 0.9183 0.2510; 0.0010 0.5017 0.5028; 0.1624 0.7520 0.5024; 0.0001 0.6676 0.7507; 0.1658 0.9169 0.7519; 0.3348 0.9984 0.9960; 0.5009 0.2508 0.9990; 0.3338 0.1658 0.2495; 0.4981 0.4161 0.2475; 0.4965 0.2485 0.5027; 0.3348 0.1648 0.7511; 0.3328 0.5015 0.9988; 0.4991 0.7471 0.9949; 0.5014 0.9201 0.2519; 0.5018 0.7519 0.5004; 0.5004 0.9158 0.7515; 0.8319 0.2520 0.9964; 0.6639 0.1675 0.2519; 0.6645 0.9999 0.5005; 0.8331 0.2475 0.5006; 0.6653 0.1670 0.7500; 0.8329 0.4171 0.7490; 0.6675 0.5003 0.9954; 0.8321 0.7507 0.9961; 0.8309 0.9199 0.2538; 0.6652 0.5004 0.5005; 0.8351 0.7524 0.5021; 0.6675 0.6671 0.7482; 0.8339 0.9174 0.7499", "Zn": "0.3327 0.0001 0.5050; 0.5004 0.4167 0.7516; 0.3342 0.6684 0.7494; 0.6674 0.0008 0.9993", "Si": "0.3332 0.6624 0.2509; 0.3319 0.4977 0.4995; 0.8354 0.4169 0.2521; 0.6689 0.6655 0.2537", "N": "0.9984 0.9995 0.1901; 0.1661 0.2516 0.1885; 0.0006 0.1688 0.4386; 0.1727 0.4221 0.4397; 0.0000 0.0026 0.6903; 0.1660 0.2498 0.6913; 0.9990 0.1679 0.9421; 0.1677 0.4175 0.9400; 0.9909 0.4951 0.1936; 0.1769 0.7420 0.1954; 0.9980 0.6644 0.4385; 0.1572 0.9105 0.4346; 0.0001 0.4994 0.6903; 0.1559 0.7548 0.6870; 0.0006 0.6653 0.9453; 0.1650 0.9156 0.9447; 0.3343 0.9983 0.1886; 0.5003 0.2523 0.1912; 0.3323 0.1771 0.4342; 0.4914 0.4240 0.4390; 0.3323 0.9986 0.7051; 0.4991 0.2414 0.6871; 0.3338 0.1678 0.9430; 0.4993 0.4198 0.9578; 0.3303 0.5075 0.1952; 0.5016 0.7346 0.1978; 0.3331 0.6568 0.4315; 0.5076 0.9101 0.4355; 0.3242 0.4965 0.6692; 0.5111 0.7529 0.6834; 0.3327 0.6648 0.9517; 0.4929 0.9085 0.9405; 0.6675 0.0021 0.2021; 0.8321 0.2628 0.1932; 0.6660 0.1702 0.4404; 0.8340 0.4168 0.4291; 0.6681 0.0005 0.6903; 0.8343 0.2520 0.6884; 0.6674 0.1782 0.9373; 0.8342 0.4189 0.9400; 0.6777 0.5046 0.1983; 0.8225 0.7450 0.1938; 0.6686 0.6649 0.4286; 0.8341 0.9169 0.4424; 0.6777 0.5051 0.6834; 0.8340 0.7495 0.6897; 0.6673 0.6653 0.9407; 0.8434 0.9107 0.9369"}}, "run_times": ["one phase's search with PET-MAD, and its r²SCAN+rVV10 relaxations in our DFT code (96 atoms): 165 s on 4 vCPUs (AMD EPYC).", "one phase's search with PET-MAD, and its r²SCAN+rVV10 relaxations in our DFT code, 5 runs (96 atoms): 112 to 226 s each on 8 vCPUs (AMD EPYC).", "one route's r²SCAN+rVV10 relaxations and elastic bands in our DFT code, with starts and steps from PET-MAD (96 atoms): 1,797 s on 8 vCPUs (AMD EPYC).", "r²SCAN+rVV10 single points in our DFT code, with a search for lower electronic states and Bader charges (96 atoms): 281 s on 16 vCPUs (AMD EPYC).", "the phases, bands and saddle relaxed again in r²SCAN, in our DFT code, with steps from PET-MAD (96 atoms): 454 s on 8 vCPUs (AMD EPYC).", "r²SCAN single points in our DFT code, with a search for lower electronic states (96 atoms): 53 s on 16 vCPUs (AMD EPYC).", "the phases, bands and saddle relaxed again in PBEsol, in our DFT code, with steps from PET-MAD (96 atoms): 421 s on 8 vCPUs (AMD EPYC).", "PBEsol single points in our DFT code, with a search for lower electronic states (96 atoms): 42 s on 16 vCPUs (AMD EPYC).", "the phases, bands and saddle relaxed again in LDA, in our DFT code, with steps from PET-MAD (96 atoms): 413 s on 8 vCPUs (AMD EPYC).", "LDA single points in our DFT code, with a search for lower electronic states (96 atoms): 40 s on 16 vCPUs (AMD EPYC).", "HSE06 single points in our DFT code, with a search for lower electronic states (96 atoms): 38 s on one H200."]}